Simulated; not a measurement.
{"material": "amorphous Bi₆₀Zr₄₀ oxide", "family": "optical oxide films and glasses", "design": {"base": "Bi", "second": "Zr", "second_percent": 40, "third": null, "third_percent": 0, "fourth": null, "fourth_percent": 0}, "nominal_atomic_percent": {"Bi": 22.22, "O": 62.96, "Zr": 14.81}, "method": "One cell of this glass, which learned potentials quenched from the melt and DFT then relaxed. One cell's values scatter about the glass's. Springs kept the hot anions from pairing. So fast a quench leaves more disorder than a real glass has, and the composition may really crystallise or unmix. VASP then calculated the cells in r²SCAN+rVV10 at one k-point, without spin. A cell counts as relaxed if no force is over 0.15 eV/Å. A learned potential proposes how the ions follow a strain or a field, and directions in which it slides are pinned. That can leave one cell's modulus a fifth too high. The moduli are Voigt's averages, an upper bound. Neighbours are counted within 1.32 times the cation's usual distance to its three nearest anions, and their means are over the cations. The mean bond length averages each kind of bond's median. The formation energy is from the elements' crystals and molecules, whose runs had their own cutoff and k-meshes, with no correction. The electrons' responses are plain r²SCAN's. ε∞ and the Born charges are from our DFT code, by perturbation theory on a 3×3×3 mesh, and the ions' part of κ from its r²SCAN+rVV10 forces at one k-point. For the charges and the ions' part, our DFT code first relaxed each cell's atoms and volume again, in r²SCAN+rVV10. ε∞, the other values and any relaxed structure shown are of the cells as VASP had relaxed them. The spectrum is VASP's, of independent electrons on a 2×2×2 mesh, with the empty bands raised by HSE06's shift. Tauc's line is fitted where α is 30,000 to 200,000 per cm, and no gap is given where it ends well below the cells' lowest transitions. The index is at 633 nm, from our DFT code's ε∞, with that spectrum's dispersion.", "check_against_measurements": {"summary": "Against measurements on dense films and bulk glasses of oxides and oxynitrides, this method's mean error, and its root-mean-square error in a change, were: density 1% low and 5% (45 cases); Young's modulus 18% low and 21% (29 cases); index 1% high and 3% (34 cases); dielectric constant κ 3% low and 37% (76 cases); Tauc gap 13% low and 23% (31 cases, and 1 with no value). Over amorphous materials of all sorts, they were 1% high and 2% for 50 bond lengths, and 1% high and 13% for 53 coordination numbers. No formation energy or thermal conductivity was compared. Those cases had ε∞, the Born charges and the forces from VASP, so the index and κ with our DFT code's haven't been compared with measurements.", "properties": {"density": {"bar": "met", "least_change_taken_as_resolved": "12%"}, "Young's modulus": {"bar": "missed, with an error in a change of 21% (23% among films), against a bar of 11% and 64% for predicting no change", "least_change_taken_as_resolved": "26%"}, "refractive index": {"bar": "missed, with an error in a change of 4.1% among films, against a bar of 3.5% and 19% for predicting no change", "least_change_taken_as_resolved": "7%"}, "dielectric constant κ": {"bar": "missed, with an error in a change of 37% (45% among films), against a bar of 15% and 90% for predicting no change", "least_change_taken_as_resolved": "57%"}, "Tauc gap": {"bar": "missed, with an error in a change of 23%, against a bar of 9% and 39% for predicting no change", "least_change_taken_as_resolved": "26%"}, "mean bond length": {"bar": "missed, with an error in a change of 2.7% among films, against a bar of 2% and 22% for predicting no change", "least_change_taken_as_resolved": "4%"}, "mean coordination number": {"bar": "missed, with an error in a change of 13% (15% among films), against a bar of 10% and 69% for predicting no change", "least_change_taken_as_resolved": "17%"}}}, "known_limit": "In the comparison with measurements, five of nine films with much La or Zr had a calculated κ of 1.6 to 1.8 times the measured one, though two of LaLuO₃ had a third too little. So a rise in κ that comes from adding either may not be real.", "atoms_in_the_cell": {"Bi": 22, "O": 61, "Zr": 14}, "density_g_per_cm3": 7.426, "youngs_modulus_gpa": 61.23, "mean_coordination": 5.417, "mean_bond_length_angstrom": 2.206, "formation_energy_ev_per_atom": -2.293, "static_dielectric_constant": 24.627, "refractive_index": 2.32, "tauc_gap_ev": 3.488, "bulk_modulus_gpa": 54.201, "shear_modulus_gpa": 23.34, "electronic_dielectric_constant": 5.056, "hse06_gap_between_levels_at_gamma_ev": 3.243, "failures": [], "structure_from_the_learned_potential": {"cubic_cell_side_angstrom": 11.631, "positions_angstrom": {"Bi": [[3.927, 8.791, 7.291], [8.426, 11.597, 11.081], [2.645, 10.801, 3.658], [0.939, 2.17, 4.461], [10.721, 11.262, 2.861], [7.028, 8.846, 5.342], [7.494, 5.278, 3.917], [0.165, 0.207, 10.472], [5.077, 2.432, 4.235], [3.251, 2.004, 1.194], [7.749, 4.57, 7.549], [7.593, 7.528, 9.405], [6.245, 0.568, 6.991], [11.603, 4.126, 10.507], [2.755, 5.201, 3.541], [6.404, 11.124, 2.713], [8.211, 8.451, 2.0], [5.646, 3.01, 10.323], [3.367, 2.584, 7.943], [0.721, 7.501, 11.602], [9.798, 11.269, 7.184], [10.791, 2.959, 7.393]], "O": [[2.519, 9.635, 5.863], [3.113, 7.512, 10.747], [2.854, 7.457, 3.966], [2.268, 0.925, 8.657], [7.883, 3.025, 3.359], [9.553, 5.82, 3.3], [5.381, 9.584, 4.235], [8.006, 0.53, 1.572], [4.286, 0.991, 2.797], [1.919, 0.598, 5.468], [2.947, 10.251, 8.405], [11.506, 0.898, 7.276], [9.186, 8.145, 8.239], [6.982, 0.985, 4.852], [10.062, 1.739, 2.888], [4.543, 3.638, 1.338], [8.474, 5.878, 5.801], [9.947, 0.213, 9.362], [8.055, 10.018, 3.673], [4.557, 1.441, 6.071], [3.575, 5.952, 8.09], [1.109, 3.362, 6.504], [10.393, 11.518, 0.39], [7.402, 6.695, 0.922], [6.672, 6.463, 7.846], [4.755, 7.23, 1.278], [8.455, 5.658, 9.916], [10.056, 3.873, 0.669], [10.173, 0.228, 4.945], [5.081, 5.38, 10.854], [8.281, 2.003, 11.065], [5.144, 9.886, 10.27], [2.824, 2.97, 3.866], [10.131, 3.568, 5.405], [3.58, 3.421, 10.004], [0.793, 9.583, 3.719], [6.495, 9.455, 1.263], [1.533, 7.46, 6.981], [0.225, 7.595, 9.615], [5.0, 1.269, 8.804], [10.825, 7.792, 5.542], [0.006, 9.875, 7.415], [0.626, 2.21, 10.915], [5.632, 10.133, 6.955], [1.457, 5.416, 11.473], [8.905, 1.742, 6.846], [3.324, 5.041, 5.658], [0.878, 5.861, 4.838], [7.389, 4.171, 1.016], [1.548, 4.656, 8.911], [3.744, 9.392, 2.133], [11.136, 5.711, 7.238], [5.773, 3.922, 8.243], [10.361, 6.851, 0.329], [2.807, 10.468, 11.38], [5.259, 7.273, 5.543], [4.545, 1.137, 11.408], [4.92, 5.616, 3.215], [1.084, 0.539, 2.797], [6.972, 7.545, 3.503], [6.374, 4.332, 5.803]], "Zr": [[11.122, 7.793, 7.793], [4.186, 8.931, 0.182], [8.915, 5.518, 0.259], [3.181, 5.563, 10.067], [5.631, 5.368, 1.157], [10.416, 5.801, 5.092], [8.684, 2.533, 1.462], [5.028, 5.629, 6.653], [1.636, 5.389, 6.998], [1.572, 11.202, 7.159], [3.871, 11.369, 9.973], [4.72, 7.866, 3.255], [1.188, 8.094, 5.005], [8.912, 1.866, 4.709]]}}, "structure_relaxed_by_dft": {"cubic_cell_side_angstrom": 11.528, "positions_angstrom": {"Bi": [[3.863, 8.647, 7.293], [8.286, 11.339, 11.035], [2.67, 10.759, 3.643], [0.87, 2.179, 4.348], [10.638, 11.138, 2.799], [6.983, 8.697, 5.406], [7.39, 5.201, 3.841], [0.119, 0.192, 10.261], [5.004, 2.439, 4.182], [3.178, 1.973, 1.122], [7.69, 4.545, 7.485], [7.455, 7.457, 9.389], [6.228, 0.561, 6.943], [11.519, 4.158, 10.402], [2.674, 5.178, 3.429], [6.35, 11.045, 2.8], [8.15, 8.397, 2.007], [5.654, 2.933, 10.32], [3.376, 2.624, 7.885], [0.82, 7.513, 11.506], [9.68, 11.103, 7.095], [10.68, 2.932, 7.352]], "O": [[2.495, 9.567, 5.828], [3.107, 7.5, 10.659], [2.804, 7.398, 3.952], [2.321, 0.918, 8.569], [7.761, 2.948, 3.297], [9.466, 5.76, 3.164], [5.351, 9.52, 4.258], [8.051, 0.416, 1.64], [4.225, 0.959, 2.741], [1.855, 0.638, 5.421], [2.825, 10.087, 8.412], [11.389, 0.85, 7.378], [9.058, 8.137, 8.211], [6.927, 0.934, 4.791], [10.009, 1.757, 2.853], [4.52, 3.608, 1.218], [8.363, 5.884, 5.717], [9.72, 0.108, 9.282], [8.014, 9.894, 3.73], [4.504, 1.428, 6.034], [3.537, 5.912, 7.996], [1.073, 3.307, 6.417], [10.323, 11.369, 0.359], [7.348, 6.679, 0.864], [6.59, 6.445, 7.745], [4.693, 7.181, 1.31], [8.408, 5.597, 9.841], [9.975, 3.777, 0.641], [10.187, 0.281, 4.923], [5.099, 5.435, 10.712], [8.026, 1.873, 10.984], [5.141, 9.794, 10.127], [2.793, 2.959, 3.71], [10.005, 3.563, 5.335], [3.556, 3.402, 9.979], [0.765, 9.533, 3.656], [6.408, 9.395, 1.244], [1.512, 7.396, 6.926], [0.243, 7.531, 9.527], [5.015, 1.292, 8.748], [10.682, 7.731, 5.481], [11.508, 9.753, 7.3], [0.602, 2.195, 10.732], [5.603, 10.007, 6.963], [1.506, 5.399, 11.406], [8.802, 1.735, 6.79], [3.277, 4.947, 5.559], [0.848, 5.813, 4.768], [7.332, 4.136, 0.995], [1.548, 4.596, 8.818], [3.732, 9.342, 2.165], [11.003, 5.645, 7.17], [5.677, 3.941, 8.121], [10.35, 6.794, 0.363], [2.858, 10.461, 11.337], [5.192, 7.207, 5.513], [4.602, 1.132, 11.31], [4.851, 5.526, 3.198], [1.097, 0.561, 2.705], [6.9, 7.462, 3.484], [6.343, 4.222, 5.693]], "Zr": [[10.973, 7.709, 7.735], [4.234, 8.909, 0.217], [8.892, 5.484, 0.3], [3.186, 5.526, 9.987], [5.589, 5.348, 1.121], [10.29, 5.753, 4.989], [8.596, 2.469, 1.422], [4.971, 5.506, 6.58], [1.612, 5.335, 6.901], [1.56, 11.108, 7.099], [3.859, 11.286, 9.837], [4.681, 7.81, 3.29], [1.144, 8.074, 4.964], [8.842, 1.859, 4.661]]}}, "run_times": ["r²SCAN response to a field in our DFT code, 8 runs (97 to 100 atoms): 30 to 39 s each on one H100.", "r²SCAN+rVV10 relaxation in our DFT code, 4 runs (97 to 100 atoms): 61 to 205 s each on 8 vCPUs (AMD EPYC, Intel Xeon).", "r²SCAN+rVV10 force constants in our DFT code, along moves proposed by the learned potential PET-MAD-S 1.6, 4 runs (97 to 100 atoms): 133 to 470 s each on 8 vCPUs (AMD EPYC, Intel Xeon)."]}